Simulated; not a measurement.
{"formula": "SrSiO3", "space_group": "P-1", "property": "surface energy and band edges", "of": {"face": "(1 0 0)", "termination": "O, with O at 0.90 Å and Sr at 1.09 Å beneath it as cut"}, "method": {"name": "r²SCAN on a slab, with HSE06 for the band edges that are marked so", "program": "dft", "known_error": "In our tests on ten faces, ionisation energies were on average 0.4 eV off in HSE06 and 0.8 in r²SCAN, and up to 1.1 and 1.7 too low (MgO), and seven faces' affinities 0.3 and 0.4 eV off on average, and up to 0.9 and 1.2; the surface energy is untested."}, "notes": ["The band edges are the crystal's own, and leave out the face's states in the gap.", "The cut isn't flat, but goes round some atoms.", "The cut breaks 15.8 Sr–O (2.48 to 2.93 Å) bonds per nm², for the two new faces together.", "The slab is bare and stoichiometric. A learned potential (PET-OMat) chose its cut and starting positions, from which r²SCAN relaxed it, with its middle held. A reconstruction may have been missed.", "The remaining notes are on the crystal's structure and ground state.", "A real form can lie above another if it is made at high pressure or temperature. DFT can also misrank two forms, as r²SCAN puts rutile above anatase, and hcp Co above bcc.", "The gap in r²SCAN is typically 20 to 30% too narrow, by our tests."], "caution": "The crystal's structure or ground state is in some doubt; see the notes after the results.", "values": {"surface_energy_J_per_m2": 0.78, "ionisation_energy_eV": 7.12, "electron_affinity_eV": 1.97, "ionisation_energy_hse06_eV": 7.92, "electron_affinity_hse06_eV": 1.73, "gap_at_face_eV": 3.81, "filled_surface_states_above_valence_top_eV": 0.96, "empty_surface_states_below_conduction_bottom_eV": 0.39, "tensile_surface_stress_averaged_over_directions_N_per_m": 0.8, "outer_atoms_move_out_from_slab_middle_A": {"O": -0.13}}, "structure": {"cell": {"a": 6.944, "b": 6.957, "c": 9.706, "alpha": 69.55, "beta": 83.26, "gamma": 75.48}, "sites": [["Sr", "2i", 0.0788, 0.4124, 0.3374], ["Sr", "2i", 0.2401, 0.2511, 0.9976], ["Sr", "2i", 0.4129, 0.7704, 0.3489], ["Si", "2i", 0.0444, 0.018, 0.7045], ["Si", "2i", 0.2692, 0.7698, 0.9787], ["Si", "2i", 0.3849, 0.6636, 0.7071], ["O", "2i", 0.032, 0.7413, 0.3943], ["O", "2i", 0.1336, 0.6035, 0.0555], ["O", "2i", 0.1364, 0.1009, 0.2611], ["O", "2i", 0.1372, 0.9938, 0.8621], ["O", "2i", 0.2342, 0.894, 0.6222], ["O", "2i", 0.2732, 0.4757, 0.7377], ["O", "2i", 0.3823, 0.8372, 0.0824], ["O", "2i", 0.4254, 0.3718, 0.4003], ["O", "2i", 0.4403, 0.6866, 0.8613]], "relaxed_in": "r²SCAN", "starting_structure": "a calculated one from the Materials Project", "slab": {"atoms": 90, "thickness_A": 20.2, "surface_cell": {"a": 6.96, "b": 9.71, "gamma": 69.5}}}, "ground_state": {"method": "r²SCAN", "program": "dft", "energy_above_hull_meV_per_atom": 16, "magnetic_order": "none"}, "notes_on_the_results": {"notes": ["The remaining notes are on the crystal's structure and ground state.", "The crystal lies 16 meV per atom above another structure of this formula, a measured one (COD 2006166) in space group C2/c."]}, "run_times": {"this_property": ["The learned potential PET-OMat, first guess at the structure, which DFT may not use (30 atoms): 12 s on 4 vCPUs (Intel Xeon).", "The learned potential PET-OMat, screening and relaxations of candidate slabs, 3 runs (at most 128 atoms): from 3.9 min (1 face) to 12 min (14 faces) on 16 vCPUs (AMD EPYC), summing to 21 min.", "r²SCAN relaxation in a fixed cell, 6 runs (cell with vacuum): from 2.1 min (90 atoms, 9 k-points, 4 steps) to 6.9 min (90 atoms, 6 k-points, 11 steps) on 16 vCPUs (AMD EPYC), summing to 21 min.", "r²SCAN single point, 12 runs: from 6 s (30 atoms, 3×3×3 k-mesh) to 57 s (90 atoms, 9 k-points, cell with vacuum) on 16 vCPUs (AMD EPYC), summing to 5.3 min.", "r²SCAN single point with band energies, 3 runs (90 atoms, 9 k-points, cell with vacuum): from 1.9 min (bands at 20 k-points) to 3.0 min (bands at 17 k-points) on 16 vCPUs (AMD EPYC), summing to 7.6 min.", "r²SCAN single point with band energies, 2 runs (30 atoms, 18 k-points, bands at 1 k-point): 16 to 17 s each on 4 vCPUs (AMD EPYC).", "HSE06 single point with band energies (30 atoms, 18 k-points, bands at 3 k-points): 87 s on 16 vCPUs (AMD EPYC).", "HSE06 single point, 3 runs (60 atoms, 4 k-points, cell with vacuum): 8.3 to 16 min each on 16 vCPUs (AMD EPYC), summing to 40 min.", "Together these used 26 vCPU-hours.", "These runs were for 3 cuts of its faces together."]}}